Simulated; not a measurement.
{"property": "capture of carriers at a defect's level", "host": "rhombohedral LaAlO₃", "formula": "LaAlO3", "space_group": "R-3c", "defect": "vanadium (V, which isn't a vacancy) on a site of Al", "symbol": "V_Al", "level": "(+1/0)", "series": ["Capture at the levels of V_Al in rhombohedral LaAlO₃", "Capture at the (+1/0) level of V_Al in rhombohedral LaAlO₃, alone and with a neighbouring defect", "Capture at the (+1/0) level of defects on a site of Al in rhombohedral LaAlO₃", "Capture at the (+1/0) level of V on a cation's site, in several hosts"], "method": "Every value is calculated by DFT, and not measured, in our plane-wave PAW DFT code. Each is under its method's name: the screened hybrid HSE06; DD-r²SCAN, which is r²SCAN with a share of 1/ε∞ = 0.226 of unscreened exact exchange; the middle-range hybrid HISS; or plain r²SCAN, whose gap is too narrow. The cell has 160 sites, on r²SCAN's lattice, with one mean-value k-point and smooth cutoffs centred on 510 eV (HSE06 and HISS) and 540 eV (DD-r²SCAN and r²SCAN). Each charge's start came from a search of many sites, shapes and spins in r²SCAN and HSE06. HSE06 relaxed those starts. To find two states that a downhill path joins, one charge's structure is then given the other charge and relaxed. Each method relaxed both states at those spins, and followed each along the line through the minima, with closed shells kept unpolarised. Lower electronic states were searched for at both minima's structures, and not at the other points. The points take a looser SCF tolerance than the default, which moved a test's energy by under 0.2 meV. Where the carrier leaves its orbital on the defect, the difference of the two curves is extended as a straight line. Levels have Kumagai and Oba's correction (Phys. Rev. B 89, 195205), and count from that method's own band edges. The ions beyond the cell are added, as a second vibration that a point charge displaces, to the relaxation energies, Huang–Rhys factors, light, barriers and cross-sections. Cross-sections follow Alkauskas, Yan and Van de Walle (Phys. Rev. B 90, 075202), on each method's anharmonic curves. All take HSE06's electron–phonon coupling with the bands within 26 meV of the edge, uncorrected for the cell's charge, and a point charge's Sommerfeld factor at HSE06's harmonic mean mass. That analysis is by our own code. There is no spin–orbit coupling, dispersion term, vibrational entropy or narrowing of the gap by vibrations.", "lab_check": {"result": "This kind missed most of the marks that were set before it was compared with measurements. Only its levels passed. The figures are HSE06's, mostly for Si, Ge and GaN, and no gate oxide or silicon nitride was checked.", "levels": "Passed in HSE06 and DD-r²SCAN, and missed in the other two. 55 of 57 were found, and missed by 0.13 eV on average (10% of the gap), and by up to 0.67. DD-r²SCAN's missed by 0.13, HISS's by 0.18 and r²SCAN's by 0.28. Differences within a host missed by 0.14 eV, which is 90% of their mean size, though those over 0.2 eV had the right sign in 93% of pairs. The only three in oxides (Ga₂O₃ and ZnO) were all about 0.4 eV too shallow (34 to 71% of their depth). HSE06's gaps of GaN and AlN are 8% too narrow, and the other hybrids' 5 to 16% too wide. Oxides' gaps may be further off.", "relaxation_energies": "Missed. 20 were too large by 0.17 eV on average (53% of the measured mean), as an offset and not a factor, and the other hybrids' were larger still. In GaN about 0.07 eV of that comes from how the measured ones are defined. Changes within a host were good to 28%, and those over 0.1 eV had the right sign in 96% of pairs. Ten phonon energies were 37% too low, largely as they leave out the ions beyond the cell.", "light": "Missed. All 16 energies were too low, by 0.45 eV on average (17%; DD-r²SCAN's missed by 12% and HISS's by 11%) and by up to 1.3 in ZnO, though changes over 0.2 eV within a host all had the right sign. Ten widths in GaN were within 11% on average, but their order was unreliable.", "cross_sections": "Missed badly. 30 of 44 got a value. The 16 that release under three times their relaxation energy were off by a median factor of 10, and by up to 10⁵. The other 14 were off by a median factor of about 6,000, and by up to 10¹⁰ or more, nearly all too low, as were all 7 at attractive centres.", "barriers": "Missed. The cross-sections' own had a value for only 11, which missed by 0.02 eV on average, or as much as their size. Of the 16 classical barriers on the curves, 8 were under 0.1 eV, and the rest were 0.12 to 2.3 eV. So a high barrier or a small cross-section here doesn't show that the real capture is slow."}, "known_error": "A random sample, of 69 levels of 25 defects, was repeated in HSE06 in a cell about twice as large, at one k-point. In gaps over 2 eV the levels moved by 0.3% of the gap on average, the relaxation energies by 1.5% of their mean and the barriers by 5% of theirs. In narrower gaps those were 1.3%, 7% and 27%, the last mostly in a few cases. Cross-sections typically moved under twofold, but at worst by over 10⁵ (in Ge). By the later, fuller set of those repeats, about one in nine distances between the minima, and one in seven Huang–Rhys factors, moved by 10% or more. Searching 26 crossings in all coordinates changed their barriers by about 20% of their mean, and lowered 5 by over 0.1 eV. In a small cell, VASP's HSE06 repeated 172 sums of the two relaxation energies to 0.3% of their mean in the wider gaps, and to 0.5% in the narrower. In one more it ended in another electronic state, and was 55% higher. A barrier that rests on an extended curve is rough. Searching 47 defects again, with three times the random moves, found a state that was over 0.1 eV lower at 5 of their 154 stable charges (3%), all in oxides.", "definitions": "Q is the mass-weighted distance along the straight line from the higher charge's minimum (x = 0) to the lower's (x = 1). A charge's relaxation energy is its energy at the other's structure above its own minimum. Its phonon energy is from the cell's curvature along Q about that minimum, and its Huang–Rhys factor counts the phonons in its relaxation. A barrier on the curves is the least classical energy at which the two states meet, with the carrier at its band's edge. Tunnelling or a crossing off the line can make a real activation energy far lower, and a repulsive centre's field adds to it. Marcus's is (released − λ)²/4λ, for the mean relaxation energy λ, where the two are within twofold. A capture is inverted if it releases more than the final charge's relaxation energy. Light's energies are vertical ones, between the level and that band's edge. They're given where they lie in the gap and both charges keep the carrier on the defect, and don't show that it glows. A width is at half height, for a Gaussian. It takes one vibration along the line for all those in the cell, and so is narrower than they would give wherever soft and stiff ones both take part. A cross-section is for direct capture by many phonons alone, into one final structure, and is the coefficient over √(3kT/m), with the density-of-states mass. It leaves out capture through excited or hydrogen-like states, other vibrations, Auger capture and light, so a real one can be far larger. The carrier is taken to be in its band, though many oxides trap holes by themselves. A host's atom between the sites, with an empty site beside it, has sometimes just swung aside by about 1 Å, with its bonds whole. A small v is a vacancy.", "notes_with_values_in_HSE06_unless_they_name_another_method": ["Some of these results are doubtful; see the notes after them."], "band_gap_eV": {"HSE06": 5.47, "DD-r²SCAN": 6.24, "HISS": 6.16, "r²SCAN": 4.39}, "level_above_valence_band_eV": {"HSE06": 2.71, "DD-r²SCAN": 2.97, "HISS": 2.9, "r²SCAN": 2.27}, "distance_between_the_minima_u½Å": {"HSE06": 1.99, "DD-r²SCAN": 1.86, "HISS": 1.88, "r²SCAN": 2.68}, "longest_move_of_an_atom_Å": {"HSE06": 0.12, "DD-r²SCAN": 0.12, "HISS": 0.12, "r²SCAN": 0.15}, "part_of_each_relaxation_energy_from_ions_beyond_the_cell_eV": 0.33, "states": [{"charge": 1, "net_spin_μB": 1, "structure_in_HSE06": "One V lies on a 6-fold site of Al, with 6 O at 1.86 to 1.93 Å.", "relaxation_energy_eV": {"HSE06": 1.02, "DD-r²SCAN": 1.06, "HISS": 1.12, "r²SCAN": 0.89}, "phonon_energy_meV": {"HSE06": 39, "DD-r²SCAN": 43, "HISS": 45, "r²SCAN": 29}, "Huang_Rhys_factor": {"HSE06": 22.0, "DD-r²SCAN": 21.0, "HISS": 22.0, "r²SCAN": 24.0}}, {"charge": 0, "net_spin_μB": 2, "structure_in_HSE06": "One V lies on a 6-fold site of Al, with 6 O at 1.97 Å.", "relaxation_energy_eV": {"HSE06": 1.04, "DD-r²SCAN": 1.08, "HISS": 1.14, "r²SCAN": 0.93}, "phonon_energy_meV": {"HSE06": 39, "DD-r²SCAN": 42, "HISS": 43, "r²SCAN": 30}, "Huang_Rhys_factor": {"HSE06": 23.0, "DD-r²SCAN": 22.0, "HISS": 23.0, "r²SCAN": 24.0}}], "electron_capture": {"reaction": "V_Al(+1) + e⁻ → V_Al(0)", "centre": "attractive", "energy_released_eV": {"HSE06": 2.75, "DD-r²SCAN": 3.28, "HISS": 3.26, "r²SCAN": 2.12}, "barrier_rests_on_an_extended_curve_in": "DD-r²SCAN, HISS and r²SCAN", "Marcus's_barrier_eV": {"HSE06": 0.72, "DD-r²SCAN": 1.13, "HISS": 1.0, "r²SCAN": 0.4}, "emitted_light_eV": {"HSE06": 1.71, "DD-r²SCAN": 2.19, "HISS": 2.12, "r²SCAN": 1.19}, "its_width_at_0_K_eV": {"HSE06": 0.54, "DD-r²SCAN": 0.57, "HISS": 0.59}, "absorbed_light_that_frees_the_carrier_eV": {"HSE06": 3.77, "DD-r²SCAN": 4.33, "HISS": 4.38, "r²SCAN": 3.01}, "doubts_on_the_cross_section": "The coupling is that of one of several orbitals of nearly the same energy, so the carrier's own may differ. With the coupling at V_Al(+1) instead, HSE06 gives 1.7e-22 cm². An attractive centre often captures much faster through its hydrogen-like states.", "direct_multiphonon_cross_section_at_300_K_cm²": {"HSE06": 4.1e-21, "DD-r²SCAN": 3.1e-24, "HISS": 3e-23, "r²SCAN": 2.2e-18}, "its_range_among_the_hybrids_in_decades": 3.1, "in_HSE06": {"coupling_eV_per_u½Å": 0.019, "coupling_taken_at": "V_Al(0)", "Sommerfeld_factor_at_300_K": 4.6, "coefficient_at_300_K_cm³_per_s": 6.4e-14, "cross_section_cm²": {"150 K": 8.2e-22, "450 K": 3.2e-20}, "its_activation_energy_near_300_K_eV": 0.11}}, "hole_capture": {"reaction": "V_Al(0) + h⁺ → V_Al(+1)", "centre": "neutral", "energy_released_eV": {"HSE06": 2.71, "DD-r²SCAN": 2.97, "HISS": 2.9, "r²SCAN": 2.27}, "barrier_rests_on_an_extended_curve_in": "HSE06, DD-r²SCAN and HISS", "Marcus's_barrier_eV": {"HSE06": 0.69, "DD-r²SCAN": 0.84, "HISS": 0.69, "r²SCAN": 0.51}, "emitted_light_eV": {"HSE06": 1.69, "DD-r²SCAN": 1.91, "HISS": 1.78, "r²SCAN": 1.38}, "its_width_at_0_K_eV": {"HSE06": 0.52, "r²SCAN": 0.46}, "absorbed_light_that_frees_the_carrier_eV": {"HSE06": 3.75, "DD-r²SCAN": 4.05, "HISS": 4.04, "r²SCAN": 3.2}, "doubts_on_the_cross_section": "The coupling is that of one of several orbitals of nearly the same energy, so the carrier's own may differ. With the coupling at V_Al(0) instead, HSE06 gives 2.4e-23 cm².", "direct_multiphonon_cross_section_at_300_K_cm²": {"HSE06": 4.9e-22, "DD-r²SCAN": 7.7e-23, "HISS": 1.2e-21, "r²SCAN": 1.1e-20}, "its_range_among_the_hybrids_in_decades": 1.2, "in_HSE06": {"coupling_eV_per_u½Å": 0.014, "coupling_taken_at": "V_Al(+1)", "Sommerfeld_factor_at_300_K": 1.0, "coefficient_at_300_K_cm³_per_s": 3.5e-15, "cross_section_cm²": {"150 K": 7e-23, "450 K": 4.8e-21}, "its_activation_energy_near_300_K_eV": 0.12}}, "agreement_between_methods": {"the_level_lies": {"in the gap's lower half": "HSE06, DD-r²SCAN and HISS", "in the gap's upper half": "r²SCAN"}, "the_lower_barrier_on_the_curves_is": {"the electron's": "HSE06 and r²SCAN", "the hole's": "DD-r²SCAN and HISS"}, "the_electron's_capture_is": {"inverted": "HSE06, DD-r²SCAN, HISS and r²SCAN"}, "the_hole's_capture_is": {"inverted": "HSE06, DD-r²SCAN, HISS and r²SCAN"}, "range_of_λ_among_the_hybrids_as_percent_of_its_mean": 9}, "atoms_in_HSE06": {"orbital_that_takes_the_carrier": "By Löwdin's projections at x = 0.5 and one k-point, which can make like atoms differ, it has 78% on V1 (mostly d), and 0% on the half of the atoms that is furthest from the defect.", "bonds_and_near_distances_that_change_most_Å_from_+1_to_0": ["O1–V1 1.864 → 1.973", "O2–V1 1.864 → 1.973", "Al2–O2 1.965 → 1.870", "Al1–O1 1.965 → 1.870", "La1–O1 2.562 → 2.471", "O2–La2 2.562 → 2.471"], "columns": "atom | place at x = 0, in Å from the defect's middle | move to x = 1, in Å | moments at x = 0 and 1, in μB | Bader charges likewise", "nearest_atoms": ["V1 | 0.00 0.00 0.00 | 0.00 0.00 0.00 | 0.89 1.70 | 2.26 1.96", "O1 | -0.17 -1.51 -1.07 | -0.06 -0.10 -0.03 | -0.02 0.03 | -1.41 -1.49", "O2 | 0.17 1.51 1.07 | 0.06 0.10 0.03 | -0.02 0.03 | -1.41 -1.49", "O5 | 1.50 0.60 -1.06 | 0.00 0.00 -0.07 | 0.03 0.03 | -1.45 -1.49", "O6 | -1.50 -0.60 1.07 | 0.00 0.00 0.07 | 0.03 0.03 | -1.45 -1.49", "La1 | -2.74 -1.56 -1.10 | 0.04 0.00 0.01 | 0.00 0.01 | 2.20 2.19", "La2 | 2.74 1.56 1.10 | -0.04 0.00 -0.01 | 0.00 0.01 | 2.20 2.19", "Al1 | 0.00 -3.12 -2.20 | -0.01 0.00 0.00 | 0.00 0.00 | 2.59 2.59", "Al2 | 0.00 3.12 2.20 | 0.01 0.00 0.00 | 0.00 0.00 | 2.59 2.59", "O7 | -1.23 -4.01 -1.06 | -0.03 -0.06 -0.05 | 0.00 0.00 | -1.59 -1.59"]}, "curves_in_HSE06": {"columns": "x | Q in u½Å | the cell's energy in eV above its own minimum, of V_Al(+1) | of V_Al(0). Brackets mark a point that the curve leaves out, as one charge's electrons are changing their state there or before it, and a dash one that wasn't obtained.", "points": ["-1.80 | -3.59 | 2.614 | –", "-1.34 | -2.67 | 1.411 | (4.012)", "-0.89 | -1.77 | 0.608 | 2.627", "-0.44 | -0.87 | 0.145 | 1.497", "0.00 | 0.00 | 0.000 | 0.712", "0.25 | 0.50 | 0.045 | 0.397", "0.50 | 1.00 | 0.180 | 0.176", "0.75 | 1.49 | 0.399 | 0.044", "1.00 | 1.99 | 0.693 | 0.000", "1.45 | 2.88 | (1.394) | 0.140", "1.92 | 3.83 | – | 0.603", "2.40 | 4.78 | – | 1.406", "2.90 | 5.77 | – | 2.606"]}, "host_crystal": {"primitive_cell_Å": ["-2.6844 1.5498 4.3704", "-2.6844 -1.5498 -4.3704", "0.0000 -3.0997 4.3704"], "supercell_matrix": [[-1, 1, -1], [-1, 1, 3], [3, 1, -1]], "nearest_image_Å": 13.1, "means_over_directions_in_r²SCAN": {"optical_permittivity": 4.42, "static_permittivity": 27.1, "mean_longitudinal_optical_phonon_meV": 78}, "masses_of_one_band_and_valley_in_HSE06": {"electron": {"density_of_states": 0.57, "harmonic_mean": 0.56}, "hole": {"density_of_states": 2.6, "harmonic_mean": 1.6}}}, "notes_on_the_results": {"notes_with_values_in_HSE06_unless_they_name_another_method": ["In DD-r²SCAN, HISS and r²SCAN the carrier changes its orbital on the defect between the minima. The curves keep to one orbital, so barriers beyond that change are less sure."]}, "run_times": ["HSE06 relaxation and search for lower electronic states in our DFT code, 3 runs (160 atoms): 55 to 84 s each on one H100.", "HSE06 in our DFT code: both charges' relaxations, the points of both curves, and the searches for lower electronic states (160 atoms): 446 s on one H100.", "HSE06 relaxation of the perfect supercell, and band edges in the primitive cell, in our DFT code (160 atoms): 13 s on one H100.", "HSE06 electron–phonon couplings with the band edges in our DFT code (160 atoms): 237 s on one H100.", "DD-r²SCAN in our DFT code: both charges' relaxations, the points of both curves, and the searches for lower electronic states (160 atoms): 519 s on one H100.", "DD-r²SCAN relaxation of the perfect supercell, and band edges in the primitive cell, in our DFT code (160 atoms): 14 s on one H100.", "HISS in our DFT code: both charges' relaxations, the points of both curves, and the searches for lower electronic states (160 atoms): 584 s on one H100.", "HISS relaxation of the perfect supercell, and band edges in the primitive cell, in our DFT code (160 atoms): 25 s on one H100.", "r²SCAN in our DFT code: both charges' relaxations, the points of both curves, and the searches for lower electronic states (160 atoms): 2,754 s on 32 vCPUs (AMD EPYC 9755).", "r²SCAN relaxation of the perfect supercell, and band edges in the primitive cell, in our DFT code (160 atoms): 40 s on 32 vCPUs (Intel Xeon)."]}